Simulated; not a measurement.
{"formula": "K2Np3O8(SeO3)2", "space_group": "P-1", "property": "relaxed structure and formation energy", "method": {"name": "r²SCAN+U (U = 1 eV on Np)", "program": "dft", "known_error": "On 18 oxides and halides of Np and Pu in our tests, each left out of the fit of its elements' energies, it missed measured formation enthalpies by 0.04 eV per atom on average, but, partly against estimated enthalpies, it put some halides 0.05 to 0.27 too low."}, "notes": ["The values with spin–orbit coupling rest on a further run, with no atom moved and the spins started along c. All the others leave it out.", "The hull is built from a list of measured and predicted phases of these elements, in the same method. Most of those were relaxed by a learned potential and then loosely by DFT, which in a few left the potential's cell as it was.", "The energies of the metals with a U, and of O₂, F₂ and Cl₂, each have a shift that is fitted to measured formation enthalpies.", "A label such as Np1 counts that element's sites, in the structure's order.", "The formation energy is relative to bcc K, Np's fitted energy, trigonal Se and O₂'s fitted energy.", "Our list of phases has no other structure of this formula, so none was compared.", "The moments on neptunium are the spins alone, without the orbital moment, which opposes the spin and is usually as large or larger. The real moments on neptunium, and their order, may be quite different, or they may vanish.", "Neptunium has no stable isotope, so this crystal is radioactive.", "The formation energy isn't corrected for spin–orbit coupling.", "In our tests on NpO₂ and PuO₂, the gap in r²SCAN+U was 0.9 to 1.4 eV too narrow (against the measured gaps in McCleskey et al., J. Appl. Phys. 113, 013515, 2013).", "With spin–orbit coupling a gap in r²SCAN+U is usually too narrow, so it needn't be nearer the real one than the gap without.", "r²SCAN+U can choose the wrong magnetic order, or give one to a crystal that really has none."], "caution": "Some of these results are doubtful; see the notes after them.", "structure": {"cell": {"a": 7.014, "b": 6.882, "c": 8.16, "alpha": 105.43, "beta": 102.3, "gamma": 101.13}, "sites": [["K", "2i", 0.289, 0.6221, 0.1559], ["Np", "1a", 0, 0, 0], ["Np", "2i", 0.4088, 0.8203, 0.7711], ["Se", "2i", 0.1604, 0.3152, 0.4434], ["O", "2i", 0.0452, 0.7267, 0.7305], ["O", "2i", 0.0515, 0.2195, 0.9242], ["O", "2i", 0.271, 0.571, 0.4808], ["O", "2i", 0.3128, 0.9705, 0.0134], ["O", "2i", 0.2841, 0.1883, 0.3104], ["O", "2i", 0.3875, 0.0287, 0.6847], ["O", "2i", 0.4258, 0.6051, 0.8513]], "relaxed_in": "r²SCAN+U (U = 1 eV on Np)", "before_relaxation": {"source": "a guess, made by putting other elements into another crystal's structure, and relaxing or resizing it with learned potentials", "space_group": "P-1", "cell": {"a": 6.987, "b": 7.087, "c": 8.156, "alpha": 107.3, "beta": 102.79, "gamma": 98.52}, "sites": [["K", "2i", 0.3018, 0.6225, 0.1674], ["Np", "1a", 0, 0, 0], ["Np", "2i", 0.4008, 0.8235, 0.7665], ["Se", "2i", 0.1704, 0.3259, 0.4618], ["O", "2i", 0.029, 0.7793, 0.73], ["O", "2i", 0.034, 0.2208, 0.9323], ["O", "2i", 0.2103, 0.576, 0.4833], ["O", "2i", 0.3154, 0.9891, 0.0217], ["O", "2i", 0.3502, 0.2533, 0.3632], ["O", "2i", 0.3866, 0.0278, 0.6807], ["O", "2i", 0.4104, 0.6127, 0.8474]]}}, "values": {"formation_energy_eV_per_atom": -2.323, "energy_above_hull_meV_per_atom": 0, "band_gap_eV": 1.78, "gap_is_direct": true, "least_direct_gap_eV": 1.78, "density_g_per_cm3": 5.44, "volume_Å3_per_atom": 17.03, "magnetic_order": "ferrimagnetic", "kind_of_order_is_decided_in_this_method": false, "net_moment_μB_per_formula_unit": 1.0, "band_gap_with_spin_orbit_eV": 1.4, "dimensions_of_bonding": 3, "is_polar": false, "nearest_neighbours_Å": {"Se–O": 1.7, "Np–O": 1.78, "K–O": 2.76}, "neighbours": {"K": "7 O at 2.76 to 2.92 Å [2 more O at 3.47 to 3.53 Å]", "Np1": "8 O (2 at 1.78, 2 at 2.22 and 4 at 2.61 to 2.68 Å, the nearest two 180° apart) [distorted NpO₈ hexagonal bipyramid]", "Np2": "7 O (2 at 1.78 to 1.79 and 5 at 2.25 to 2.43 Å, the nearest two 178° apart) [distorted NpO₇ pentagonal bipyramid]", "Se": "3 O (2 at 1.70 and 1 at 1.71 Å) [SeO₃ trigonal pyramid]", "O1 and O5": "1 Se at 1.70 to 1.71 Å and 2 Np at 2.39 to 2.68 Å", "O2 and O7": "1 Np at 1.78 to 1.79 Å and 2 K at 2.77 to 2.85 Å", "O3": "1 Se at 1.70 Å, 1 Np at 2.39 Å and 1 K at 2.79 Å", "O4": "3 Np (1 at 2.22, 1 at 2.25 and 1 at 2.28 Å) and 1 K at 2.92 Å", "O6": "1 Np at 1.78 Å and 1 K at 2.76 Å"}, "shortest_distances_of_other_pairs_Å": {"Np–Np": 3.68, "K–Np": 3.83}, "lowest_mixture_of_other_formulas": [{"formula": "Np2O5", "space_group": "C2/c", "share_of_atoms": 0.333, "formation_energy_eV_per_atom": -3.232, "structure_is_from": "the Materials Project"}, {"formula": "K2SeO4", "space_group": "Pnma", "share_of_atoms": 0.333, "formation_energy_eV_per_atom": -1.634, "structure_is_from": "the Materials Project"}, {"formula": "NpO2(SeO3)", "space_group": "P2_1/m", "share_of_atoms": 0.333, "formation_energy_eV_per_atom": -2.044, "structure_is_from": "the Materials Project"}], "energy_above_that_mixture_meV_per_atom": -20}, "notes_on_the_results": {"notes": ["DFT reaches this structure both by itself and after a learned potential has taken the relaxation's first steps. No distortion of lower symmetry was looked for, except any that an order of spins or orbitals brings, so the crystal may be unstable against one.", "The crystal's relaxation moved far from the starting structure.", "Through its 8 O, Np1 shares edges with 4 Np and 2 Se. Through its 7 O, Np2 shares edges with 3 Np, and corners with 3 Se. Through its 3 O, Se shares an edge with 1 Np, and corners with 3 Np. That count leaves out K.", "The magnetic order is undecided, since the lowest states are too close to rank with confidence.", "Occupations of the f shells' natural orbitals, out of 1 for each spin, with U = 1 eV on Np: Np1, majority 1.00, 0.62, 0.29, 0.26, 0.17, 0.07, 0.06 and minority 0.58, 0.25, 0.23, 0.14, 0.06 × 2, 0.01; Np2, majority 0.99, 0.62, 0.27 × 2, 0.12, 0.10, 0.04 and minority 0.58, 0.24 × 2, 0.10, 0.08, 0.04, 0.02. These 5f orbitals are found without spin–orbit coupling, which would mix them, so the real states are combinations of them.", "The electrons with a U may settle in several states, and this is the lowest that a search found in this cell.", "The band gap is direct, at the zone-boundary point k = (0.5, 0, −0.5). Both edges of the gap belong to the majority spin. The valence bands are as high at the zone-boundary point k = (0.5, 0, 0), to within 0.01 eV. Here k is in the reciprocal axes of the conventional cell."]}, "run_times": {"relaxation_and_ground_state": ["The learned potential PET-OMat, first guess at the structure, which DFT may not use (21 atoms): 14 s on 4 vCPUs (AMD EPYC).", "r²SCAN+U single point, 33 runs (spin-polarised): from 48 s (21 atoms, 36 k-points, light settings) to 4.9 min (21 atoms, 120 k-points) on 16 vCPUs, summing to 52 min.", "r²SCAN+U single point, 3 runs (21 atoms, light settings): from 91 s to 3.1 min (both of those: 18 k-points, spin-polarised) on 4 vCPUs (Intel Xeon), summing to 6.4 min.", "r²SCAN+U search for the lowest filling of the orbitals, 3 runs (21 atoms, 8 k-points, spin-polarised, light settings): 1.9 to 3.2 min each on 4 vCPUs (Intel Xeon), summing to 7.3 min.", "r²SCAN+U relaxation, 2 runs (21 atoms, spin-polarised): 4.0 min (18 k-points, 17 steps) and 11 min (36 k-points, 23 steps) on 16 vCPUs.", "r²SCAN+U single point with band energies, 3 runs (21 atoms, spin-polarised): from 2.2 min (18 k-points, bands at 16 k-points) to 9.5 min (120 k-points, bands at 145 k-points) on 16 vCPUs (Intel Xeon), summing to 18 min.", "r²SCAN+U+SOC single point with band energies (21 atoms, 18 k-points, bands at 16 k-points): 3.7 min on 16 vCPUs (AMD EPYC).", "r²SCAN+U+SOC single point with band energies (21 atoms, 18 k-points, with a search for the band edges over many further k-points): 62 min on 32 vCPUs (Intel Xeon).", "Together these used 58 vCPU-hours."]}}